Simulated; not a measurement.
{"formula": "V2Cu3Sb4", "space_group": "P6_3/mmc", "property": "Mössbauer parameters", "of": {"nucleus": "121Sb"}, "method": {"name": "r²SCAN", "program": "dft", "known_error": "In our tests its isomer shifts missed 16 measured ones by 0.5 mm/s on average, and its quadrupole couplings missed 83 measured ones of various elements, three of them Sb's, by 10% in the median."}, "notes": ["The parameters are for atoms at rest. Velocities are for the γ ray of 37.13 keV. The coupling is eQVzz, for the ground level's tabulated quadrupole moment Q of −543 mb (Stone, IAEA, INDC(NDS)-0833, 2021). A site's number counts its element's sites in the structure's order.", "The hyperfine field rests on the calculated magnetic order, leaves out its orbital and dipolar parts, and isn't given as a value. At Sb in Pd₂MnSb it was 15% too large (Phys. Rev. C 13, OSTI 7362589).", "The isomer shift is against InSb, from the density at the nucleus by a straight line that is fitted to the measured shifts of 16 sites. In our tests that line put InSb itself at +0.47 mm/s, and not at zero. How well it ranks similar crystals hasn't been tested.", "Spin–orbit coupling is left out, which can move the gradients at and beside Sb. In our tests it moved some heavy elements' by next to nothing, and Bi's in Bi₂Se₃ by over half.", "The gradients are those of the magnetic state, whose order, uneven filling of the orbitals or slight distortion can give a site a gradient or an asymmetry that the structure's symmetry forbids.", "Where the asymmetry is near 1, the signs and Vzz's axis say little.", "The remaining notes are on the crystal's structure and ground state.", "r²SCAN can give a metal moments that are too large, or that the real one lacks, and can choose the wrong order."], "structure": {"cell": {"a": 8.548, "c": 5.295}, "sites": [["V", "2a", 0, 0, 0], ["V", "2c", "1/3", "2/3", 0.25], ["Cu", "6g", 0.5, 0, 0], ["Sb", "2d", "1/3", "2/3", 0.75], ["Sb", "6h", 0.1568, 0.3136, 0.25]], "relaxed_in": "r²SCAN", "starting_structure": "a calculated one from the Materials Project"}, "values": {"sites": {"Sb1": {"isomer_shift_mm_per_s": 0.31, "quadrupole_coupling_mm_per_s": 13.44, "Vzz_1e21_V_per_m2": -30.6, "asymmetry": 0, "Vzz_axis": "along c (towards a neighbouring V)", "contact_hyperfine_field_T": null}, "Sb2": {"isomer_shift_mm_per_s": 0.17, "quadrupole_coupling_mm_per_s": 13.68, "Vzz_1e21_V_per_m2": -31.2, "asymmetry": 0.9, "Vzz_axis": "at right angles to c (towards a neighbouring V)", "contact_hyperfine_field_T": null}}, "mean_isomer_shift_mm_per_s": 0.21}, "ground_state": {"method": "r²SCAN", "program": "dft", "energy_above_hull_meV_per_atom": 37, "magnetic_order": "antiferromagnetic"}, "notes_on_the_results": {"notes": ["At Sb1 the calculation gives a contact hyperfine field of size 12.1 T.", "At Sb2 the calculation gives a contact hyperfine field of size 6.7 T.", "By Löwdin's projections, Sb1's valence shell holds 1.70 s and 3.72 p electrons, of which the p orbital along the axis of Vzz holds 1.34 electrons, and the two across it 1.19 each on average; Sb2's valence shell holds 1.67 s and 3.64 p electrons, of which the p orbital along the axis of Vzz holds 1.32 electrons, and the two across it 1.16 each on average. These counts move charge from anions to cations, so they compare only between sites with like neighbours, and to about 0.03 electron. In our tests an imbalance of under 0.2 electron followed the gradient poorly. In a few test crystals an s electron was worth about −19 mm/s of shift, and a p electron +1."]}, "run_times": {"this_property": ["r²SCAN single point with electric field gradients, 2 runs (18 atoms, spin-polarised): 2.3 min (360 k-points) and 3.1 min (768 k-points) on 16 vCPUs (AMD EPYC).", "r²SCAN single point (18 atoms, 360 k-points, spin-polarised): 2.6 min on 16 vCPUs (AMD EPYC).", "Together these used 2.1 vCPU-hours."]}}